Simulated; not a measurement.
{"formula": "K3Ce2ScS6", "space_group": "C2/m", "property": "relaxed structure and formation energy", "method": {"name": "r²SCAN+rVV10", "program": "dft", "known_error": "On compounds with a large volume per atom in our tests, it missed measured formation enthalpies by 0.06 eV per atom and volumes by 1.7% on average. Its competing phases and elements may have used any of our builds. Put on one zero, their energies agreed within 0.13 meV per atom in nine of ten, but about one magnetic run in fifty ended in another state."}, "notes": ["A learned potential took the relaxation's first steps, and DFT finished it. No distortion of lower symmetry was looked for, except any that an order of spins or orbitals brings, so the crystal may be unstable against one.", "The hull is built from a list of measured and predicted phases of these elements, in the same method. Most of those were relaxed by a learned potential and then loosely by DFT, which in a few left the potential's cell as it was.", "In our tests the cohesive energies of 22 transition metals missed by 0.4 eV per atom on average, and a compound carries its elements' errors in proportion.", "A label such as K1 counts that element's sites, in the structure's order.", "The formation energy is relative to bcc K, fcc Ce, hcp Sc (ferromagnetic in r²SCAN+rVV10, unlike the real metal; the moments lower that metal by about 40 meV per Sc atom) and orthorhombic S₈.", "Our list of phases has no other structure of this formula, so none was compared.", "r²SCAN leaves the 4f electron of trivalent Ce at the Fermi level, which can make an insulator a metal. A partly filled 4f shell has several states in r²SCAN, and a calculation can end in one that is up to 0.1 eV per atom above the lowest.", "Beside the open 4f shell of trivalent Ce, Eu or Yb, the gap in r²SCAN+rVV10 usually opens at the 4f levels, and was 4 to 8 times too narrow in our tests on five oxides.", "r²SCAN+rVV10 can choose the wrong magnetic order, or give one to a crystal that really has none.", "The moment on Ce is the spin alone, without the orbital moment, which opposes the spin and is usually larger."], "caution": "Some of these results are doubtful; see the notes after them.", "values": {"formation_energy_eV_per_atom": -2.092, "energy_above_hull_meV_per_atom": 23, "cohesive_energy_eV_per_atom": 4.94, "band_gap_eV": 0.57, "gap_is_direct": false, "least_direct_gap_eV": 0.61, "density_g_per_cm3": 3.35, "volume_Å3_per_atom": 26.22, "magnetic_order": "ferromagnetic", "kind_of_order_is_decided_in_this_method": false, "net_moment_μB_per_formula_unit": 2.0, "dimensions_of_bonding": 3, "is_polar": false, "nearest_neighbours_Å": {"Sc–S": 2.66, "Ce–S": 2.85, "K–S": 3.14}, "neighbours": {"K1": "6 S (4 at 3.14 and 2 at 3.31 Å) [KS₆ octahedron, angles 75 to 105°]", "K2": "6 S (2 at 3.14, 2 at 3.15 and 2 at 3.28 Å) [KS₆ octahedron, angles 75 to 102°]", "Ce": "6 S at 2.85 Å [CeS₆ octahedron, angles 81 to 96°]", "Sc": "6 S at 2.66 Å [ScS₆ octahedron]", "S1": "1 Sc at 2.66 Å, 2 Ce at 2.85 Å and 3 K (2 at 3.15 and 1 at 3.31 Å)", "S2": "1 Sc at 2.66 Å, 2 Ce at 2.85 Å and 3 K (2 at 3.14 and 1 at 3.28 Å)"}, "lowest_mixture_of_other_formulas": [{"formula": "KCeS2", "space_group": "R-3m", "share_of_atoms": 0.667, "formation_energy_eV_per_atom": -2.144, "structure_is_from": "the Materials Project"}, {"formula": "KScS2", "space_group": "R-3m", "share_of_atoms": 0.333, "formation_energy_eV_per_atom": -2.056}], "energy_above_that_mixture_meV_per_atom": 23}, "structure": {"cell": {"a": 7.079, "b": 12.262, "c": 7.627, "beta": 108.1}, "sites": [["K", "2a", 0, 0, 0], ["K", "4g", 0, 0.3308, 0], ["Ce", "4h", 0, 0.1664, 0.5], ["Sc", "2d", 0, 0.5, 0.5], ["S", "4i", 0.2567, 0, 0.7042], ["S", "8j", 0.2241, 0.344, 0.7041]], "relaxed_in": "r²SCAN+rVV10", "before_relaxation": {"source": "a calculated one from the Alexandria database", "space_group": "C2/m", "cell": {"a": 7.089, "b": 12.281, "c": 7.717, "beta": 107.88}, "sites": [["K", "2a", 0, 0, 0], ["K", "4g", 0, 0.3323, 0], ["Ce", "4h", 0, 0.1666, 0.5], ["Sc", "2d", 0, 0.5, 0.5], ["S", "4i", 0.2524, 0, 0.7006], ["S", "8j", 0.2245, 0.3426, 0.7011]]}}, "notes_on_the_results": {"notes": ["The lowest orders that were compared lie within 1 meV per magnetic atom of each other, so in this method the crystal would order only below about 10 K, if at all, unless other pairs of spins couple more strongly.", "Through its 6 S, Ce shares edges with 3 Ce and 3 Sc. Through its 6 S, Sc shares edges with 6 Ce. That count leaves out K.", "The magnetic order is undecided, since the lowest states are too close to rank with confidence.", "The gap depends on the order: in r²SCAN+rVV10 and on the same k-points, another state, with opposed spins and no net moment, has a gap that is 0.10 eV wider.", "The band gap is indirect, from Γ to the zone-boundary point k = (0, 1, 0). Both edges of the gap belong to the majority spin. The least direct gap within one spin lies at the zone-boundary point k = (0, 1, 0). Here k is in the reciprocal axes of the conventional cell."]}, "run_times": {"relaxation_and_ground_state": ["The learned potential PET-MAD, first guess at the structure, which DFT may not use (12 atoms): 14 s on 4 vCPUs (AMD EPYC).", "r²SCAN+rVV10 single point, 4 runs (12 atoms, spin-polarised): from 88 s (36 k-points, light settings) to 12 min (32 k-points) on 4 vCPUs (Intel Xeon), summing to 28 min.", "r²SCAN+rVV10 single point, 9 runs (spin-polarised): from 13 s (24 atoms, 18 k-points, light settings) to 4.8 min (12 atoms, 135 k-points) on 16 vCPUs, summing to 12 min.", "r²SCAN+rVV10 relaxation, with its SCF unconverged (12 atoms, 63 k-points, spin-polarised): 50 s on 16 vCPUs (AMD EPYC).", "r²SCAN+rVV10 relaxation (12 atoms, 63 k-points, spin-polarised, 6 steps): 6.9 min on 16 vCPUs (Intel Xeon).", "r²SCAN+rVV10 single point (12 atoms, 36 k-points, light settings): 14 s on 4 vCPUs (Intel Xeon).", "r²SCAN+rVV10 single point, 2 runs (24 atoms, 18 k-points, spin-polarised, light settings): 14 to 19 s each on 16 vCPUs (Intel Xeon).", "r²SCAN+rVV10 single point with band energies, 2 runs (12 atoms, 135 k-points, spin-polarised): 2.8 min (bands at 10 k-points) and 2.8 min (bands at 151 k-points) on 16 vCPUs (AMD EPYC).", "Together these used 8.8 vCPU-hours."]}}